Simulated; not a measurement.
{"formula": "LuBiO3", "space_group": "C2/c", "property": "Pockels effect", "method": {"name": "the symmetry of the structure as r²SCAN relaxed it, within 0.03 Å", "program": "dft", "known_error": "It is exact for that structure, but the relaxation can lose a weak distortion, and can't find one that the starting structure's symmetry forbids."}, "notes": ["The values leave out spin–orbit coupling.", "The remaining notes are on the crystal's structure and ground state.", "With spin–orbit coupling a gap in r²SCAN is usually too narrow, so it needn't be nearer the real one than the gap without."], "values": {"largest_r_pm_per_V": 0.0, "largest_n3r_pm_per_V": 0.0, "largest_n3r_over_the_permittivity_along_the_field_pm_per_V": 0.0}, "structure": {"cell": {"a": 10.25, "b": 6.096, "c": 10.459, "beta": 108.45}, "sites": [["Lu", "4c", 0.25, 0.25, 0], ["Lu", "4e", 0, 0.2497, 0.25], ["Bi", "8f", 0.1362, 0.1689, 0.6347], ["O", "8f", 0.0774, 0.1713, 0.0792], ["O", "8f", 0.1489, 0.0356, 0.8274], ["O", "8f", 0.1673, 0.4593, 0.368]], "relaxed_in": "r²SCAN", "starting_structure": "a calculated one from the Alexandria database"}, "ground_state": {"method": "r²SCAN", "program": "dft", "energy_above_hull_meV_per_atom": 31, "magnetic_order": "none"}, "notes_on_the_results": {"notes": ["It is zero, since the crystal has an inversion centre.", "The remaining notes are on the crystal's structure and ground state.", "The crystal's relaxation began in space group Cc with 20 atoms in the primitive cell, and ended within 0.03 Å of the higher symmetry of space group C2/c.", "Without spin–orbit coupling, a wide gap in r²SCAN of an oxide of Bi is typically within about 10% of the measured edge of absorption."]}}